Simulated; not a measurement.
{"formula": "Ca2Rh5ZnSi2", "space_group": "P4/mbm", "property": "Bader charges", "method": {"name": "r²SCAN, with Bader's analysis of the density", "program": "our DFT code", "known_error": "In our tests on over 100 crystals, our DFT code's and VASP's mean charges of an element differed by 0.01 e in the median, and by about 0.3 e at most, in perchlorates, where our DFT code's match a calculation with all the electrons."}, "notes": ["Sites are numbered by element in the order of the structure's list, and are given only where an element's atoms differ by 0.05 e or more.", "A Bader charge is not an oxidation state: in a salt it's usually smaller, and in an alloy it also counts how the atoms share the space.", "Our own script averages the atoms' charges, and gives any maximum of the density on a bond between two like atoms of a non-metal or metalloid to those atoms.", "Electrons between the atoms, as in an electride, count as an atom's unless the density has a maximum there."], "values": {"mean_charges_e": {"Ca": 1.34, "Rh": -0.92, "Zn": 0.26, "Si": 0.82}, "charges_of_unlike_sites_e": {"Rh1": -0.98, "Rh2": -0.9}, "mean_basin_volumes_Å3": {"Ca": 11.9, "Rh": 20.0, "Zn": 13.2, "Si": 10.2}}, "structure": {"cell": {"a": 9.965, "c": 3.168}, "sites": [["Ca", "4g", 0.1729, 0.6729, 0], ["Rh", "2c", 0, 0.5, 0.5], ["Rh", "8j", 0.0671, 0.208, 0.5], ["Zn", "2a", 0, 0, 0], ["Si", "4g", 0.3713, 0.8713, 0]], "relaxed_in": "r²SCAN", "starting_structure": "a calculated one from the Alexandria database"}, "ground_state": {"method": "r²SCAN", "program": "our DFT code", "energy_above_hull_meV_per_atom": 17, "magnetic_order": "none"}, "run_times": {"this_property": ["Our DFT code, r²SCAN single point with Bader charges (20 atoms, 288 k-points): 16 s on 16 vCPUs (AMD EPYC)."]}}